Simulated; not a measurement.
{"material": "amorphous Ge₀.₉Si₀.₁O₂ on 4H-SiC", "family": "amorphous insulators on GaN and silicon carbide", "design": {"channel": "4H-SiC", "host": "Ge", "guest": "Si", "share": 0.1, "nitrogen": 0}, "what": "one cell of amorphous Ge₀.₉Si₀.₁O₂", "formula": "Ge34O76Si4", "method": "Quenched from the melt with the learned potential PET-MAD, which also gave the vibrations, and relaxed with its cell in r²SCAN (our DFT code). The gap with vibrations is from one snapshot, so its difference from the gap at rest is noisy. A gap is at Γ. It passes over one filled level for every 20 anions, and up to as many empty ones that are spread over fewer than ten atoms. The optical permittivity is from r²SCAN in VASP.", "check_against_measurements": {"summary": "Barriers for holes were compared with 18 photoemission values from three groups, mostly of simple oxides on GaN. A change of insulator within one group's values was 0.63 eV off, against 1.03 eV for predicting no change, but among the metal oxides alone it was hardly better than predicting no change. Barriers for electrons failed the same check (1.6 eV off, no better than no change), and oxynitrides, the interface's own dipole and the other properties are unchecked.", "properties": {"barrier for holes": {"bar": "missed, with an error in a change of 0.63 eV, where 0.5 was allowed and predicting no change gives 1.03", "least_change_taken_as_resolved": "0.65 eV"}}, "failed": {"barrier for electrons": "an error in a change of 1.63 eV, against a bar of 0.50 and 1.60 for predicting no change"}}, "known_limit": "Against 12 measured cases on GaN and SiC, ten of this method's conduction edges were within about 0.8 eV, as often high as low. MgO's was about 3 eV too low, and that of an oxide of Al and Ti 1.5 eV too high. So a change in the barrier for electrons between insulators was no better than predicting none.", "caveats": ["By our own rule, a cell is partly crystallised if its cations' strongest Bragg peak is over half a perfect crystal's. Glassy ones have 0.15 to 0.4 of it, and some lie between.", "The hybrid's gaps of these glasses can miss those of real films by about 2 eV either way. Silica's is 9.9 eV against a measured 8.9 (Afanas'ev and Stesmans, 2000), and MgO's barriers on GaN are 2.3 eV for holes and 0.1 for electrons, against a measured 1.2 and 2.8 (Supardan and colleagues, 2019)."], "quench_ps": 15.0, "partly_crystallised": false, "density_g_cm3": 3.424, "optical_permittivity_zz": 2.495, "gap_ev": {"r2scan": 4.123, "hse06": 5.358, "dielectric_dependent_pbe0": 7.768, "dielectric_dependent_pbe0_with_vibrations": 7.323}, "cations": {"Ge": {"anions_around": 4.0, "median_bond_angstrom": 1.748}, "Si": {"anions_around": 4.0, "median_bond_angstrom": 1.623}}, "largest_force_left_ev_angstrom": 0.058, "structure_from_learned_potential": {"lattice_angstrom": [[12.276, 0.0, 0.0], [0.0, 12.276, 0.0], [0.0, 0.0, 12.276]], "sites_fractional": [["O", 0.3064, 0.8897, 0.2778], ["O", 0.7867, 0.5884, 0.1194], ["O", 0.0393, 0.0205, 0.9985], ["Ge", 0.4566, 0.1255, 0.4264], ["O", 0.8785, 0.2086, 0.6237], ["Si", 0.4001, 0.9907, 0.9675], ["Ge", 0.2177, 0.3853, 0.5776], ["O", 0.1575, 0.0564, 0.2253], ["O", 0.7889, 0.2034, 0.2526], ["O", 0.299, 0.0756, 0.9689], ["O", 0.3646, 0.528, 0.1101], ["O", 0.9865, 0.3941, 0.6994], ["O", 0.4654, 0.8842, 0.6542], ["O", 0.091, 0.8249, 0.7377], ["O", 0.379, 0.0795, 0.7038], ["Ge", 0.5203, 0.3799, 0.7846], ["Ge", 0.2273, 0.5247, 0.0733], ["Si", 0.2989, 0.7682, 0.8953], ["O", 0.3476, 0.4263, 0.5349], ["Ge", 0.0931, 0.1797, 0.2671], ["O", 0.7715, 0.0344, 0.859], ["Ge", 0.2123, 0.799, 0.6704], ["Ge", 0.5012, 0.1086, 0.7728], ["Ge", 0.7962, 0.9328, 0.7613], ["O", 0.1785, 0.7783, 0.9503], ["O", 0.4102, 0.4596, 0.8245], ["O", 0.6762, 0.1428, 0.0562], ["O", 0.5971, 0.5082, 0.2393], ["Ge", 0.0796, 0.7653, 0.4648], ["O", 0.175, 0.4195, 0.1519], ["O", 0.7441, 0.9677, 0.294], ["O", 0.2069, 0.434, 0.7116], ["Ge", 0.4465, 0.6367, 0.0669], ["O", 0.8305, 0.959, 0.0658], ["O", 0.4171, 0.0081, 0.4963], ["O", 0.2044, 0.2662, 0.2972], ["Ge", 0.9248, 0.2719, 0.7418], ["O", 0.1253, 0.2258, 0.0147], ["Ge", 0.2739, 0.4199, 0.8357], ["O", 0.8291, 0.5317, 0.902], ["O", 0.0136, 0.1862, 0.8152], ["Ge", 0.6675, 0.5105, 0.1154], ["O", 0.5326, 0.8893, 0.2982], ["O", 0.8855, 0.18, 0.0061], ["O", 0.9687, 0.4493, 0.0655], ["Ge", 0.8322, 0.0788, 0.3086], ["Ge", 0.4285, 0.875, 0.2045], ["Ge", 0.9674, 0.9645, 0.1102], ["Ge", 0.0845, 0.7371, 0.0479], ["O", 0.3914, 0.1421, 0.301], ["O", 0.2921, 0.7339, 0.7671], ["O", 0.883, 0.8238, 0.7865], ["Ge", 0.7866, 0.0758, 0.9943], ["O", 0.4469, 0.2266, 0.5237], ["Ge", 0.0366, 0.3996, 0.1799], ["Ge", 0.8909, 0.5608, 0.0249], ["O", 0.036, 0.842, 0.1336], ["O", 0.5502, 0.3972, 0.6475], ["O", 0.1017, 0.8767, 0.3791], ["O", 0.4426, 0.7395, 0.1644], ["O", 0.3785, 0.6794, 0.9501], ["O", 0.6476, 0.9, 0.5012], ["O", 0.3556, 0.8856, 0.9037], ["O", 0.6268, 0.4361, 0.8591], ["Ge", 0.5989, 0.9284, 0.6319], ["Ge", 0.0283, 0.5186, 0.4206], ["O", 0.4384, 0.9608, 0.0911], ["O", 0.78, 0.4931, 0.6886], ["O", 0.0579, 0.6526, 0.3817], ["O", 0.1341, 0.4532, 0.487], ["O", 0.9152, 0.5164, 0.5072], ["Si", 0.8993, 0.0888, 0.571], ["O", 0.9761, 0.6238, 0.7079], ["Ge", 0.9158, 0.5091, 0.6488], ["O", 0.0351, 0.1866, 0.397], ["Ge", 0.1228, 0.1433, 0.5019], ["O", 0.2213, 0.06, 0.4404], ["O", 0.9652, 0.7923, 0.5491], ["Si", 0.3768, 0.9773, 0.6191], ["O", 0.5025, 0.0378, 0.8974], ["O", 0.3432, 0.2565, 0.1], ["O", 0.5924, 0.0985, 0.3942], ["O", 0.9884, 0.4575, 0.2996], ["O", 0.6779, 0.8614, 0.7278], ["Ge", 0.9714, 0.7654, 0.6913], ["O", 0.5671, 0.4047, 0.4315], ["O", 0.5757, 0.2733, 0.2257], ["Ge", 0.2648, 0.2099, 0.9911], ["O", 0.9679, 0.6761, 0.9943], ["Ge", 0.5366, 0.3927, 0.2938], ["O", 0.1888, 0.7258, 0.5503], ["O", 0.8134, 0.3063, 0.824], ["O", 0.1881, 0.2447, 0.5773], ["O", 0.8399, 0.9963, 0.6426], ["O", 0.1571, 0.6396, 0.1224], ["Ge", 0.0168, 0.1559, 0.9555], ["Ge", 0.7616, 0.4394, 0.8198], ["Ge", 0.4754, 0.3654, 0.5322], ["Ge", 0.3337, 0.2605, 0.242], ["O", 0.7167, 0.376, 0.0873], ["Ge", 0.6958, 0.2481, 0.1528], ["O", 0.0077, 0.2599, 0.1871], ["O", 0.0309, 0.0659, 0.5779], ["O", 0.2063, 0.5001, 0.933], ["O", 0.6015, 0.0669, 0.6781], ["O", 0.8481, 0.0854, 0.4494], ["O", 0.5752, 0.5851, 0.0337], ["O", 0.2576, 0.925, 0.6238], ["Ge", 0.6267, 0.9614, 0.3741], ["O", 0.2852, 0.2822, 0.8714], ["O", 0.5147, 0.2417, 0.8154], ["Ge", 0.2012, 0.9674, 0.3313], ["O", 0.9521, 0.0425, 0.234], ["O", 0.3952, 0.3788, 0.2915]]}, "structure_after_r2scan": {"lattice_angstrom": [[12.645, 0.216, 0.096], [0.216, 12.078, -0.199], [0.096, -0.199, 12.068]], "sites_fractional": [["O", 0.3116, 0.8874, 0.2871], ["O", 0.7816, 0.591, 0.1365], ["O", 0.0491, 0.0278, 0.9983], ["Ge", 0.4467, 0.1184, 0.4199], ["O", 0.8737, 0.2151, 0.6217], ["Si", 0.3897, 0.9834, 0.9636], ["Ge", 0.2127, 0.3902, 0.5855], ["O", 0.1561, 0.0513, 0.2285], ["O", 0.7898, 0.2122, 0.2505], ["O", 0.2899, 0.071, 0.9599], ["O", 0.3654, 0.5256, 0.1183], ["O", 0.9845, 0.3963, 0.7031], ["O", 0.4786, 0.8807, 0.6493], ["O", 0.1012, 0.8282, 0.7366], ["O", 0.3874, 0.0808, 0.701], ["Ge", 0.5207, 0.3725, 0.7881], ["Ge", 0.2315, 0.5235, 0.0851], ["Si", 0.296, 0.7547, 0.8936], ["O", 0.34, 0.434, 0.5513], ["Ge", 0.1007, 0.1824, 0.2726], ["O", 0.769, 0.0429, 0.8505], ["Ge", 0.2202, 0.7933, 0.6682], ["Ge", 0.5022, 0.1049, 0.7779], ["Ge", 0.8005, 0.9374, 0.7518], ["O", 0.1759, 0.7606, 0.9449], ["O", 0.4098, 0.4574, 0.8224], ["O", 0.6837, 0.1436, 0.0528], ["O", 0.5887, 0.51, 0.246], ["Ge", 0.0857, 0.7633, 0.4626], ["O", 0.1727, 0.4207, 0.1592], ["O", 0.7418, 0.9781, 0.2833], ["O", 0.1995, 0.4414, 0.7227], ["Ge", 0.4445, 0.6312, 0.0693], ["O", 0.8441, 0.9596, 0.05], ["O", 0.4154, 0.9995, 0.4897], ["O", 0.2098, 0.2639, 0.3029], ["Ge", 0.9213, 0.2759, 0.7424], ["O", 0.124, 0.2406, 0.9942], ["Ge", 0.2779, 0.4204, 0.8373], ["O", 0.813, 0.5396, 0.9176], ["O", 0.0066, 0.1825, 0.8088], ["Ge", 0.6653, 0.5157, 0.1238], ["O", 0.5371, 0.8998, 0.2856], ["O", 0.8886, 0.1846, 0.005], ["O", 0.9639, 0.4459, 0.0682], ["Ge", 0.8319, 0.0838, 0.3016], ["Ge", 0.4274, 0.8779, 0.2054], ["Ge", 0.973, 0.9681, 0.1031], ["Ge", 0.085, 0.7294, 0.0483], ["O", 0.3912, 0.1298, 0.2883], ["O", 0.2938, 0.718, 0.7621], ["O", 0.8951, 0.8385, 0.7883], ["Ge", 0.795, 0.0802, 0.9872], ["O", 0.4133, 0.2288, 0.5085], ["Ge", 0.0378, 0.398, 0.1784], ["Ge", 0.8843, 0.5618, 0.0371], ["O", 0.0417, 0.8452, 0.1293], ["O", 0.5432, 0.3651, 0.6461], ["O", 0.1055, 0.8743, 0.3771], ["O", 0.4431, 0.7383, 0.1679], ["O", 0.3765, 0.6688, 0.9514], ["O", 0.6523, 0.9008, 0.4894], ["O", 0.3461, 0.8748, 0.9023], ["O", 0.6226, 0.4427, 0.8507], ["Ge", 0.607, 0.9252, 0.6257], ["Ge", 0.0278, 0.5185, 0.4238], ["O", 0.4238, 0.9601, 0.09], ["O", 0.7842, 0.5072, 0.695], ["O", 0.0599, 0.6489, 0.3776], ["O", 0.1328, 0.4577, 0.4928], ["O", 0.9177, 0.5251, 0.5128], ["Si", 0.8997, 0.093, 0.5657], ["O", 0.9822, 0.628, 0.7174], ["Ge", 0.9176, 0.5162, 0.6564], ["O", 0.0397, 0.197, 0.4029], ["Ge", 0.1204, 0.1476, 0.5095], ["O", 0.2194, 0.0597, 0.4475], ["O", 0.975, 0.7928, 0.5513], ["Si", 0.3857, 0.9716, 0.6174], ["O", 0.4926, 0.0254, 0.8965], ["O", 0.3345, 0.2544, 0.0942], ["O", 0.5839, 0.1046, 0.3993], ["O", 0.9869, 0.4493, 0.305], ["O", 0.693, 0.8579, 0.7145], ["Ge", 0.9838, 0.7703, 0.6949], ["O", 0.5502, 0.4042, 0.4346], ["O", 0.5749, 0.2721, 0.2214], ["Ge", 0.26, 0.2099, 0.9816], ["O", 0.9669, 0.6702, 0.0062], ["Ge", 0.528, 0.3927, 0.2932], ["O", 0.1947, 0.7221, 0.5434], ["O", 0.8127, 0.3148, 0.828], ["O", 0.1812, 0.2491, 0.589], ["O", 0.8411, 0.9982, 0.6313], ["O", 0.1598, 0.6431, 0.1323], ["Ge", 0.0182, 0.1614, 0.952], ["Ge", 0.7565, 0.449, 0.8232], ["Ge", 0.4604, 0.3612, 0.533], ["Ge", 0.3331, 0.2542, 0.2387], ["O", 0.7154, 0.3797, 0.0874], ["Ge", 0.6964, 0.2521, 0.1516], ["O", 0.0207, 0.2544, 0.1818], ["O", 0.0277, 0.0689, 0.5773], ["O", 0.2116, 0.4981, 0.9431], ["O", 0.6035, 0.0644, 0.6808], ["O", 0.8527, 0.0916, 0.4425], ["O", 0.5737, 0.5826, 0.0373], ["O", 0.2726, 0.9174, 0.6298], ["Ge", 0.6283, 0.9684, 0.3657], ["O", 0.2946, 0.2792, 0.8636], ["O", 0.5207, 0.2367, 0.8341], ["Ge", 0.2018, 0.9648, 0.335], ["O", 0.9509, 0.042, 0.2316], ["O", 0.3917, 0.3742, 0.2888]]}, "run_times": ["r²SCAN and HSE06 on the channel's crystal in our DFT code (8 atoms): 8 s on 16 vCPUs (Intel Xeon).", "melt, quench and vibrations of the glass with PET-MAD, 6 runs (114 atoms): 1,705 to 5,040 s each on 4 vCPUs (AMD EPYC, Intel Xeon).", "r²SCAN relaxation of the glass in our DFT code, 6 runs (114 atoms): 172 to 354 s each on 16 vCPUs (AMD EPYC, Intel Xeon).", "levels of the glass in our DFT code, once with HSE06 and twice with dielectric-dependent PBE0, 6 runs (114 atoms): 438 to 730 s each on 16 vCPUs (AMD EPYC, Intel Xeon).", "melt and quench of the insulator on the channel with PET-MAD, 10 runs (288 atoms): 1,258 to 2,135 s each on 16 vCPUs (AMD EPYC).", "r²SCAN relaxation of the stack in our DFT code, 10 runs (384 atoms): 231 to 1,020 s each on 16 vCPUs (Intel Xeon)."]}